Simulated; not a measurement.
{"formula": "Sr2Pt3Ge5", "space_group": "Ibam", "property": "relaxed structure and formation energy", "method": {"name": "r²SCAN", "program": "our DFT code", "known_error": "On alloys and other crystals with few anions or none in our tests, it missed measured formation enthalpies by 0.05 eV per atom and volumes by 1.5% on average. Its competing phases and elements may have used any of our builds. Put on one zero, their energies agreed within 0.13 meV per atom in nine of ten, but about one magnetic run in fifty ended in another state."}, "notes": ["A learned potential took the relaxation's first steps, and DFT finished it. No distortion of lower symmetry was looked for, except any that an order of spins or orbitals brings, so the crystal may be unstable against one.", "The values with spin–orbit coupling rest on a further run, with no atom moved. All the others leave it out. In our tests on six compounds, our DFT code and VASP differed by 0.01 eV per atom on average in the coupling's effect on the formation energy.", "The hull is built from a list of measured and predicted phases of these elements, in the same method. Most of those were relaxed by a learned potential and then loosely by DFT, which in a few left the potential's cell as it was.", "In our tests the cohesive energies of 22 transition metals missed by 0.4 eV per atom on average, and a compound carries its elements' errors in proportion.", "The states at the Fermi level are averaged over about 0.1 eV.", "A label such as Pt1 counts that element's sites, in the structure's order.", "The formation energy is relative to fcc Sr (ferromagnetic in r²SCAN, unlike the real metal; the moments lower that metal by about 8 meV per Sr atom), fcc Pt and diamond Ge.", "Our list of phases has no other structure of this formula, so none was compared."], "values": {"formation_energy_eV_per_atom": -0.756, "energy_above_hull_meV_per_atom": 2, "cohesive_energy_eV_per_atom": 4.76, "band_gap_eV": 0.0, "states_at_fermi_level_per_eV_per_atom": 0.33, "unenhanced_sommerfeld_coefficient_mJ_per_K2_per_mol_of_atoms": 0.78, "density_g_per_cm3": 9.42, "volume_Å3_per_atom": 19.81, "magnetic_order": "none", "formation_energy_with_spin_orbit_eV_per_atom": -0.742, "band_gap_with_spin_orbit_eV": 0.0, "states_at_fermi_level_with_spin_orbit_per_eV_per_atom": 0.33, "dimensions_of_bonding": 3, "is_polar": false, "nearest_neighbours_Å": {"Pt–Ge": 2.5, "Sr–Ge": 3.13}, "neighbours": {"Sr": "10 Ge at 3.13 to 3.40 Å and 7 Pt at 3.27 to 3.60 Å", "Pt1": "6 Ge (4 at 2.56 and 2 at 2.85 Å), 2 Pt at 3.13 Å and 4 Sr at 3.54 Å", "Pt2": "5 Ge (1 at 2.50, 2 at 2.53 and 2 at 2.55 Å) and 4 Sr (1 at 3.27, 2 at 3.38 and 1 at 3.49 Å)", "Ge1": "4 Pt at 2.55 Å, 4 Ge (2 at 3.13 and 2 at 3.26 Å) and 4 Sr at 3.31 Å", "Ge2": "3 Pt (2 at 2.53 and 1 at 2.85 Å), 2 Ge at 2.69 Å and 4 Sr (2 at 3.34 and 2 at 3.40 Å) [3 more Ge at 3.13 to 3.26 Å]", "Ge3": "3 Pt (1 at 2.50 and 2 at 2.56 Å), 2 Ge at 2.69 Å and 4 Sr (1 at 3.13, 1 at 3.33 and 2 at 3.36 Å)"}, "lowest_mixture_of_other_formulas": [{"formula": "SrPt2Ge2", "space_group": "P2_1/c", "share_of_atoms": 0.5, "formation_energy_eV_per_atom": -0.858, "structure_is_by_analogy": true}, {"formula": "SrPtGe3", "space_group": "I4mm", "share_of_atoms": 0.5, "formation_energy_eV_per_atom": -0.657, "structure_is_from": "the Materials Project"}], "energy_above_that_mixture_meV_per_atom": 2}, "structure": {"cell": {"a": 10.369, "b": 12.212, "c": 6.258}, "sites": [["Sr", "8j", 0.2353, 0.3695, 0], ["Pt", "4a", 0, 0, 0.25], ["Pt", "8j", 0.1116, 0.635, 0], ["Ge", "4b", 0.5, 0, 0.25], ["Ge", "8g", 0, 0.2331, 0.25], ["Ge", "8j", 0.1498, 0.1069, 0]], "relaxed_in": "r²SCAN", "before_relaxation": {"source": "a calculated one from the Alexandria database", "space_group": "Ibam", "cell": {"a": 10.467, "b": 12.306, "c": 6.321}, "sites": [["Sr", "8j", 0.2358, 0.3688, 0], ["Pt", "4a", 0, 0, 0.25], ["Pt", "8j", 0.1127, 0.6345, 0], ["Ge", "4b", 0.5, 0, 0.25], ["Ge", "8g", 0, 0.2336, 0.25], ["Ge", "8j", 0.1501, 0.1064, 0]]}}, "notes_on_the_results": {"notes": ["The relaxed crystal is itself among the listed phases, one from Alexandria.", "No lower state came from starting with parallel spins."]}, "run_times": {"relaxation_and_ground_state": ["The learned potential PET-MAD, first guess at the structure, which DFT may not use (20 atoms): 18 s on 4 vCPUs (AMD EPYC).", "Our DFT code, r²SCAN single point, 2 runs (20 atoms): 21 s (24 k-points, spin-polarised) and 25 s (96 k-points, light settings) on 4 vCPUs.", "Our DFT code, r²SCAN single point, 3 runs (20 atoms): from 9 s (96 k-points, spin-polarised, light settings) to 21 s (256 k-points) on 16 vCPUs (AMD EPYC), summing to 47 s.", "Our DFT code, r²SCAN relaxation (20 atoms, 96 k-points, 5 steps): 12 s on 16 vCPUs (AMD EPYC).", "Our DFT code, r²SCAN single point with band energies (20 atoms, 144 k-points, bands at 122 k-points): 28 s on 16 vCPUs (AMD EPYC).", "Our DFT code, r²SCAN single point with density of states (20 atoms, 45 k-points, 360-point k-mesh for the density of states): 22 s on 16 vCPUs (Intel Xeon).", "Our DFT code, r²SCAN+SOC single point with density of states (20 atoms, 45 k-points, 360-point k-mesh for the density of states): 1.8 min on 16 vCPUs (Intel Xeon).", "Together these used 63 vCPU-minutes."]}}